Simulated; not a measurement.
{"formula": "ZnC4O4·2H2O", "space_group": "C2/c", "property": "Seebeck coefficient against doping and temperature", "of": {"carriers": "holes"}, "method": {"name": "Boltzmann equation at a constant relaxation time, on r²SCAN's bands with spin–orbit coupling", "program": "The DFT code and BoltzTraP2 26.3.1", "known_error": "In our only tests with gaps over 1 eV in r²SCAN, on three oxides and TiCoSb, whose gaps reach 2.2 eV, it fell short of all 14 measured coefficients, typically by a third."}, "notes": ["BoltzTraP2 interpolated the bands from 123 k-points that symmetry leaves distinct, and misses further points near the edges by about 2 meV.", "Each mass is that of one parabolic band with as many holes and the same conductivity or Seebeck coefficient.", "The values without an axis are for grains of all orientations side by side. In so low a symmetry the axes are the conductivity's principal ones, which are found anew at each doping and temperature.", "While one sign of carrier conducts, the coefficient depends on how the relaxation time changes with energy, and not on its length. The second set of values has scattering in proportion to the density of states, which in doped crystals missed measurements by more, nearly always falling short, and sometimes had the wrong sign.", "Doping only moves the Fermi level in the static crystal's bands, which is crude at 10²¹ per cm³. Phonon drag and polarons are left out, and whether the crystal can be so doped or so heated isn't calculated.", "The remaining notes are on the crystal's structure and ground state.", "The gap in r²SCAN is typically 20 to 30% too narrow, by our tests."], "caution": "Some of these results are doubtful; see the notes after them.", "structure": {"cell": {"a": 13.133, "b": 7.17, "c": 7.753, "beta": 123.65}, "sites": [["Zn", "4c", 0.25, 0.25, 0], ["H", "8f", 0.0268, 0.1862, 0.941], ["H", "8f", 0.1388, 0.0782, 0.1329], ["C", "8f", 0.0417, 0.3716, 0.3401], ["C", "8f", 0.1397, 0.3817, 0.5564], ["O", "8f", 0.1068, 0.1293, 0.9952], ["O", "8f", 0.1257, 0.2876, 0.6797], ["O", "8f", 0.2301, 0.4824, 0.6057]], "relaxed_in": "r²SCAN", "starting_structure": "a measured one from the Crystallography Open Database"}, "values": {"net_doping_per_cm3": [1e+18, 1e+19, 1e+20, 1e+21], "seebeck_coefficient_microvolt_per_K": {"300 K": [752, 553, 356, 160], "600 K": [808, 610, 412, 214], "900 K": [844, 645, 447, 249]}, "seebeck_coefficient_with_scattering_by_density_of_states_microvolt_per_K": {"300 K": [681, 483, 289, 124], "600 K": [785, 587, 390, 200], "900 K": [831, 633, 435, 240]}, "seebeck_coefficient_by_axis_microvolt_per_K": {"best conducting": {"300 K": [751, 553, 355, 159], "600 K": [815, 616, 418, 222], "900 K": [849, 651, 452, 255]}, "second": {"300 K": [743, 544, 347, 152], "600 K": [807, 609, 410, 210], "900 K": [840, 642, 444, 246]}, "third": {"300 K": [762, 564, 366, 170], "600 K": [795, 597, 399, 200], "900 K": [833, 635, 436, 239]}}, "conductivity_over_relaxation_time_1e18_per_ohm_m_s": {"300 K": [0.0039, 0.039, 0.38, 3.4], "600 K": [0.0026, 0.026, 0.26, 2.4], "900 K": [0.002, 0.02, 0.2, 1.9]}, "conductivity_over_relaxation_time_by_axis_1e18_per_ohm_m_s": {"best conducting": {"300 K": [0.006, 0.06, 0.59, 5.2], "600 K": [0.0041, 0.041, 0.4, 3.8], "900 K": [0.0033, 0.033, 0.33, 3.2]}, "second": {"300 K": [0.003, 0.03, 0.29, 2.5], "600 K": [0.0019, 0.019, 0.19, 1.7], "900 K": [0.0015, 0.015, 0.14, 1.4]}, "third": {"300 K": [0.0027, 0.027, 0.27, 2.5], "600 K": [0.0018, 0.018, 0.18, 1.6], "900 K": [0.0013, 0.013, 0.13, 1.2]}}, "fermi_level_below_the_valence_band_top_eV": {"300 K": [-0.16, -0.1, -0.04, 0.02], "600 K": [-0.39, -0.27, -0.15, -0.02], "900 K": [-0.63, -0.45, -0.27, -0.08]}, "conductivity_mass_in_electron_masses": {"300 K": [7.2, 7.3, 7.3, 8.3], "600 K": [11, 11, 11, 12], "900 K": [14, 14, 14, 15]}, "seebeck_mass_in_electron_masses": {"300 K": [7.4, 7.4, 7.4, 6.7], "600 K": [5.7, 5.7, 5.7, 5.4], "900 K": [5.0, 5.0, 5.0, 4.8]}, "highest_power_factor_over_relaxation_time_1e10_W_per_m_K2_s": {"300 K": 9.0, "600 K": 11, "900 K": 12}, "doping_at_that_power_factor_per_cm3": {"300 K": 7e+20, "600 K": 1e+21, "900 K": 1e+21}, "seebeck_coefficient_at_that_power_factor_microvolt_per_K": {"300 K": 190, "600 K": 214, "900 K": 249}, "gap_of_these_bands_eV": 4.21}, "ground_state": {"method": "r²SCAN", "program": "dft", "energy_above_hull_meV_per_atom": 222, "magnetic_order": "none"}, "notes_on_the_results": {"notes": ["The holes are so heavy that they may hop rather than move in bands, which the calculation assumes.", "The bands have a gap of 4.21 eV, against a gap of 4.21 eV without spin–orbit coupling.", "Within 0.3 eV of their top, the valence bands have maxima at Γ (one valley), at a point near k = (0.39, 0, −0.38) (2 valleys, 0.13 eV lower), at a point near k = (0.29, 0.12, 0.28) (2 valleys, 0.20 eV lower) and at the zone-boundary point k = (0, 0, 0.5) (one valley, 0.28 eV lower). Here k is in the reciprocal axes of the conventional cell. Valleys with a barrier of under 15 meV between them count as one.", "The highest power factor is sought among the dopings of 10¹⁷ to 10²¹ per cm³ that give the coefficient the carriers' own sign, and leave the Fermi level within 0.5 eV of the gap. At 600 and 900 K it is still rising at one of those limits."]}, "run_times": {"this_property": ["r²SCAN+SOC single point with band energies, 2 runs (30 atoms, 36 k-points): 12 s (bands at 40 k-points) and 25 s (bands at 123 k-points) on 16 vCPUs (AMD EPYC).", "BoltzTraP2, band interpolation and Boltzmann transport (30 atoms, 16 bands, 123 irreducible k-points): 6 s on 4 vCPUs (Intel Xeon).", "BoltzTraP2, band interpolation and search for valleys (30 atoms, 16 bands, 123 irreducible k-points): 2 s on 4 vCPUs (Intel Xeon).", "Together these used 10 vCPU-minutes."]}}